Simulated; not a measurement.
{"formula": "Ag2S", "space_group": "P2_12_12_1", "property": "Seebeck coefficient against doping and temperature", "of": {"carriers": "holes"}, "method": {"name": "Boltzmann equation at a constant relaxation time, on HSE06's bands with spin–orbit coupling, as our own script fitted them to its levels and r²SCAN's", "program": "The DFT code and BoltzTraP2 26.3.1", "known_error": "In our tests on five undoped semimetals at 300 K, it had the wrong sign in two, and missed the measured coefficients by 8 to 79 μV/K, while it gave another, Fe₂VAl, a false gap of about 1 eV. In later tests with the DFT code on ScAs and WSi₂, whose bands overlap by over 1 eV, it had the right signs, and missed their small coefficients by up to 7 μV/K. In our tests on 16 doped crystals with gaps under 1 eV in r²SCAN, it missed 66 measured coefficients by 20 μV/K in the median, and nine in ten by under 70."}, "notes": ["BoltzTraP2 interpolated the bands from 181 k-points that symmetry leaves distinct, and misses further points near the edges by about 2 meV.", "The undoped values hang on the gap, and the coefficient above all on the assumption that electrons and holes have the same relaxation time.", "Each mass is that of one parabolic band with as many holes and the same conductivity or Seebeck coefficient. Those are of the holes alone, and count the undoped crystal's own among them.", "The values without an axis are for grains of all orientations side by side.", "While one sign of carrier conducts, the coefficient depends on how the relaxation time changes with energy, and not on its length. The second set of values has scattering in proportion to the density of states, which in doped crystals missed measurements by more, nearly always falling short, and sometimes had the wrong sign.", "Doping only moves the Fermi level in the static crystal's bands, which is crude at 10²¹ per cm³. Phonon drag and polarons are left out, and whether the crystal can be so doped or so heated isn't calculated.", "The remaining notes are on the crystal's structure and ground state.", "A real form can lie above another if it is made at high pressure or temperature. DFT can also misrank two forms, as r²SCAN puts rutile above anatase, and hcp Co above bcc.", "r²SCAN puts Cu's and Ag's filled d levels too high, so such a compound's gap is typically 0.6 to 1.1 eV too narrow, and can close."], "caution": "Some of these results are doubtful; see the notes after them.", "structure": {"cell": {"a": 4.327, "b": 6.922, "c": 7.329}, "sites": [["Ag", "4a", 0.0104, 0.2264, 0.3576], ["Ag", "4a", 0.1538, 0.6115, 0.5451], ["S", "4a", 0.122, 0.9961, 0.6562]], "relaxed_in": "r²SCAN", "starting_structure": "a calculated one from the Materials Project"}, "values": {"net_doping_per_cm3": [1e+18, 1e+19, 1e+20, 1e+21], "seebeck_coefficient_microvolt_per_K": {"300 K": [-48, 267, 130, 43], "600 K": [-93, -1, 203, 83], "900 K": [-79, -52, 171, 119]}, "seebeck_coefficient_with_scattering_by_density_of_states_microvolt_per_K": {"300 K": [-270, 23, 83, 12], "600 K": [-176, -197, -6, 23], "900 K": [-136, -147, -160, 23]}, "seebeck_coefficient_by_axis_microvolt_per_K": {"a": {"300 K": [149, 293, 128, 39], "600 K": [-6, 117, 204, 73], "900 K": [-27, 16, 204, 103]}, "b": {"300 K": [-148, 239, 134, 49], "600 K": [-142, -81, 203, 93], "900 K": [-115, -100, 131, 129]}, "c": {"300 K": [-128, 238, 130, 45], "600 K": [-115, -47, 201, 92], "900 K": [-88, -68, 156, 134]}}, "conductivity_over_relaxation_time_1e18_per_ohm_m_s": {"300 K": [0.15, 0.34, 3.1, 28], "600 K": [1.3, 1.1, 3.0, 26], "900 K": [3.1, 2.8, 3.4, 23]}, "conductivity_over_relaxation_time_by_axis_1e18_per_ohm_m_s": {"a": {"300 K": [0.14, 0.53, 4.9, 38], "600 K": [1.1, 1.1, 4.6, 35], "900 K": [2.8, 2.7, 4.6, 30]}, "b": {"300 K": [0.13, 0.21, 1.8, 20], "600 K": [1.3, 0.96, 1.9, 19], "900 K": [3.2, 2.8, 2.5, 17]}, "c": {"300 K": [0.18, 0.3, 2.5, 25], "600 K": [1.5, 1.2, 2.6, 23], "900 K": [3.3, 3.0, 3.2, 21]}}, "undoped_seebeck_coefficient_microvolt_per_K": {"300 K": -152, "600 K": -101, "900 K": -81}, "undoped_seebeck_coefficient_with_scattering_by_density_of_states_microvolt_per_K": {"300 K": -262, "600 K": -173, "900 K": -135}, "undoped_seebeck_coefficient_by_axis_microvolt_per_K": {"a": {"300 K": 6, "600 K": -21, "900 K": -31}, "b": {"300 K": -218, "600 K": -146, "900 K": -117}, "c": {"300 K": -196, "600 K": -120, "900 K": -90}}, "undoped_conductivity_over_relaxation_time_1e18_per_ohm_m_s": {"300 K": 0.18, "600 K": 1.3, "900 K": 3.1}, "undoped_conductivity_over_relaxation_time_by_axis_1e18_per_ohm_m_s": {"a": {"300 K": 0.14, "600 K": 1.1, "900 K": 2.8}, "b": {"300 K": 0.17, "600 K": 1.3, "900 K": 3.2}, "c": {"300 K": 0.23, "600 K": 1.5, "900 K": 3.4}}, "undoped_carriers_of_each_sign_per_cm3": {"300 K": 1.1e+18, "600 K": 7.6e+18, "900 K": 1.9e+19}, "fermi_level_below_the_valence_band_top_eV": {"300 K": [-0.07, -0.02, 0.07, 0.28], "600 K": [-0.12, -0.09, 0.03, 0.26], "900 K": [-0.17, -0.14, -0.03, 0.23]}, "conductivity_mass_in_electron_masses": {"300 K": [0.86, 0.87, 0.92, 1.0], "600 K": [0.94, 0.94, 0.97, 1.1], "900 K": [1.0, 1.0, 1.1, 1.2]}, "seebeck_mass_in_electron_masses": {"300 K": [1.0, 1.1, 1.1, 1.5], "600 K": [1.2, 1.2, 1.2, 1.5], "900 K": [1.3, 1.3, 1.3, 1.5]}, "highest_power_factor_over_relaxation_time_1e10_W_per_m_K2_s": {"300 K": 6.6, "600 K": 20, "900 K": 33}, "doping_at_that_power_factor_per_cm3": {"300 K": 5e+20, "600 K": 6e+20, "900 K": 8e+20}, "seebeck_coefficient_at_that_power_factor_microvolt_per_K": {"300 K": 65, "600 K": 113, "900 K": 134}, "with_a_coefficient_of_at_least_100_microvolt_per_K": {"highest_power_factor_over_relaxation_time_1e10_W_per_m_K2_s": {"300 K": 5.2}, "doping_at_that_power_factor_per_cm3": {"300 K": 2e+20}, "seebeck_coefficient_at_that_power_factor_microvolt_per_K": {"300 K": 101}}, "gap_of_these_bands_eV": 0.11}, "ground_state": {"method": "r²SCAN", "program": "dft", "energy_above_hull_meV_per_atom": 21, "magnetic_order": "none"}, "notes_on_the_results": {"notes": ["The bands are r²SCAN's, corrected by a fit to HSE06's own levels at 51 k-points. Near the edges the fit misses a point that is left out of it by about 16 meV, on average.", "The bands have a gap of 0.11 eV, against an overlap of 0.03 eV in r²SCAN with spin–orbit coupling. A narrow gap or an overlap can change much with the method, and these results with it. HSE06 was made self-consistent on a thin k-mesh, which can widen a narrow gap by about 0.05 eV.", "Within 0.3 eV of their top, the valence bands have maxima at a point near k = (0, 0.07, 0.04) (one valley, in one spin–orbit branch), at a point near k = (0, 0.13, 0) (2 valleys, in one spin–orbit branch, 0.13 eV lower) and at a point near k = (0, 0.15, 0) (2 valleys, in one spin–orbit branch, 0.17 eV lower). Here k is in the reciprocal axes of the conventional cell. Near the valence band's top the fit misses one of HSE06's own levels by 48 meV, so a valley there may be only the fit's, and the holes' masses and coefficients may be well off. Valleys with a barrier of under 15 meV between them count as one. Where the coupling parts the spins, a valley that is named for a point may lie beside it.", "If the real crystal has a gap, even HSE06 may leave it too narrow or closed, since the structure was relaxed without one, which can move the bonds that set it.", "The undoped crystal's own electrons and holes change the coefficient by 10 μV/K or more up to 10¹⁹ per cm³ at 300 K, up to 10²⁰ at 600 K and up to 10²⁰ at 900 K, and the second set's often at heavier doping and lower temperature too. Those values, of which some even have their sign reversed, hang on the gap, and on giving electrons and holes the same relaxation time.", "The highest power factor is sought among the dopings of 10¹⁷ to 10²¹ per cm³ that give the coefficient the carriers' own sign, and leave the Fermi level within 0.5 eV of the gap. At 300 K its coefficient is under 100 μV/K in size, so the carriers' own conduction of heat would leave a poor thermoelectric.", "The remaining notes are on the crystal's structure and ground state.", "The crystal lies 21 meV per atom above another structure of this formula, one from the Materials Project in space group Cmcm."]}, "run_times": {"this_property": ["r²SCAN+SOC single point with band energies, 7 runs (12 atoms, 224 k-points): from 25 s (bands at 15 k-points) to 50 s (bands at 43 k-points) on 16 vCPUs (AMD EPYC), summing to 4.4 min.", "Gaussian-process model of a hybrid's correction to the bands, 4 runs: 1 to 4 s each on 4 vCPUs (Intel Xeon), summing to 9 s.", "HSE06+SOC single point with band energies, 4 runs (12 atoms, 16 k-points, light settings): from 2.4 min to 3.5 min (both of those: bands at 12 k-points) on 16 vCPUs (AMD EPYC), summing to 11 min.", "BoltzTraP2, band interpolation and Boltzmann transport (12 atoms, 12 bands, 181 irreducible k-points): 12 s on 4 vCPUs (Intel Xeon).", "BoltzTraP2, band interpolation and search for valleys (12 atoms, 12 bands, 181 irreducible k-points): 9 s on 4 vCPUs (Intel Xeon).", "Together these used 4.2 vCPU-hours."]}}